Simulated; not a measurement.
{"defect": "interstitial In", "place": "2.7 Å into the amorphous HfO₂ from interface 1, amorphous InGaZn₄O₇ under amorphous HfO₂", "stack": "amorphous HfO₂ on amorphous InGaZn₄O₇", "series": ["interstitial In in a stack of amorphous HfO₂ on amorphous InGaZn₄O₇, by its depth at interface 1, amorphous InGaZn₄O₇ under amorphous HfO₂"], "model": "The clean cell has 263 atoms and is 11.0 × 11.0 Å in the plane. It repeats 14 Å of amorphous InGaZn₄O₇ and 12 Å of amorphous HfO₂, with no vacuum. The periodic stack has 14 Å of amorphous InGaZn₄O₇ and 12 Å of amorphous HfO₂, with two abrupt interfaces and no hydrogen. Both glasses were melted and quenched together, with walls to keep their cations from mixing, on the learned potential NEP89, and then annealed on the learned potential PET-MAD, while a restraint kept the layers from polarising along the normal. This one was chosen from 10 that r²SCAN relaxed, by their energies, gaps, built-in fields and odd coordinations. r²SCAN aged it by keeping whichever of 560 local disturbances lowered it, and relaxed its atoms and its period at a fixed area. It is one model of many possible local structures.", "method": "Plane-wave PAW DFT in our DFT code, with waves that fade out about a cutoff of 510 eV and end at 561, the one k-point (¼, ¼, ¼) and 0.01 eV of Gaussian smearing. The meta-GGA r²SCAN and the screened hybrid HSE06 each relaxed all the atoms, at a fixed lattice. The learned potential PET-MAD, which knows no charge, relaxed 90 starts near this site and proposed 20 forms. Rough neutral single points, and then the relaxed states' orbitals, suggested which charges could be stable with the Fermi level between about 0.0 and 4.1 eV on HSE06's scale below. No charge past ±4 was tried, nor past ±2 in a cell that differs from the clean one only by an O atom or an added H. r²SCAN relaxed the likeliest forms, and some that were built by rule, with the charge +3, +2, +1 or 0. In each charge that it held, it also relaxed any new form among the lowest two that another learned potential found from those forms and 32 or more distortions. That search had two rounds, whose starts and forms are counted together, repeats included. The second had more and other distortions, and handed up to twice as many forms to r²SCAN. HSE06 relaxed the lowest of them and further starts, with the charge +3, +2 or +1. Each charge's lowest state was then solved again, in every functional, with a free spin and a search for lower electronic states. A charge counts only if it stays at the defect. Its periodic images are removed by this study's own solution of Komsa and Pasquarello's model, with a Gaussian charge and a fitted dipole between layers of calculated permittivity, lined up at the far atoms. As a check, HSE06 relaxed each state again in a cell of twice the area, without that search. A layer's band edges are calculated apart, in the same functional on a k-mesh, and lined up by the potential at its inner atoms. They are the bulk material's, and lack a thin layer's confinement, though a monolayer's are those of the lone sheet. A crystal's have r²SCAN's shift from spin–orbit coupling, which nothing else has, and a glass's lie in the tails of its bands. No energy has vibrations or temperature.", "known_errors": "Against 10 measured levels of dangling bonds at Si and SiC under SiO₂, HSE06 was 0.58 eV off on average (28% of the gap). That failed our check, as it did no better between like cases than predicting no change. On Si its +1/0 levels were on average 0.31 eV too low (28%), and its 0/−1 levels 0.13 eV too high (12%). On SiC those of a C adatom over a second-layer C, which may not be the measured centre, were 2.01 eV too high (62%). Against 46 measured levels of main-group defects in bulk crystals, placed in the middle of such stacks' channels, HSE06 gave a value for 43, and was 0.13 eV off on average (7% of the gap). That missed our marks, but beat predicting no change between like cases. Against 24 measured levels of transition metals placed likewise, HSE06 was 0.18 eV off on average (13% of the gap). That passed our check. Against 9 measured levels in insulators, which are less surely assigned, HSE06 gave a value for 7, and was 0.54 eV off on average (8% of the insulator's calculated gap), mostly too low. That missed our marks, but beat predicting no change between like cases. Against 36 measured valence offsets at insulators, HSE06 was 0.73 eV off on average (36% of their size), mostly too low. That missed our marks, but beat predicting no change between like cases. HSE06's isotropic hyperfine couplings were a median of 22% from 9 measured ones. That missed our marks, but beat predicting no change between like cases. A 4×4 k-mesh moved r²SCAN's formation energies of seven defects by up to 0.03 eV (about 1%) in a stack on Si that is 12 Å wide, and a Si vacancy's by 0.18 eV (about 5%) in one of 11 Å. The search for forms had one round unless the method says two, and it can miss a lower one, above all in a glass. After one round, a harder search put some charge over 0.1 eV lower in r²SCAN in 18 of 70 random defects, by 0.55 eV on average (19% of those formation energies) and up to 1.3. After two, a third round did so in 8 of 50 others, by 0.47 eV on average (23% of those formation energies) and up to 1.0. A state with fewer than two unpaired electrons had our DFT code's light search for lower electronic states, and its standard one lowered none of 180 such states. In 139 defects, VASP's r²SCAN levels on the same structures differed by 0.02 eV on average (0.8% of the first layer's HSE06 gap).", "notes": ["A cell of twice the area moves HSE06's energy of charge +3 by +0.23 eV, so the values aren't converged to better than that.", "In a cell of twice the area, charge +3 and +2 relaxed to other bonds, which is part of its change there.", "The defect may have further levels in its own layer's wider gap, since a charge whose orbital lies in the bands of amorphous InGaZn₄O₇ can't be kept on it here.", "In HSE06 the valence band of amorphous HfO₂ reaches into the gap of amorphous InGaZn₄O₇, to 0.22 eV, so a level or a Fermi level under that lies in that band.", "At a level outside the gap of amorphous InGaZn₄O₇, one of the two charges would in time give its carrier to those bands. It stays at the defect here, since this thin cell's gap is wider or its own atoms hold it."], "conventions": "Edges, levels and orbitals count from each functional's own valence edge of amorphous InGaZn₄O₇, where that layer comes nearest to the defect. A formation energy has the Fermi level there, and exchanges atoms with tetragonal In. A solid element has its r²SCAN structure, a dense k-mesh, and no spin unless it's Cr, Mn, Fe, Co or Ni. A hybrid's energy for a metal is a doubtful zero, as the program often warned there of an unstable state, and its search lowered Co and Ni by 0.1 to 0.3 eV an atom. Atoms keep their numbers in the clean stack. The near atoms' places count from the defect's centre, with z across the layers. Each is at its periodic image nearest that, so a bond may cross the cell's edge. An IAO charge is an atom's charge in our DFT code's intrinsic atomic orbitals. A distortion includes any shift of whole layers against each other, which so small a cell can exaggerate.", "band_edges_eV": {"HSE06": {"amorphous InGaZn₄O₇": {"valence": 0.0, "conduction": 2.47}, "amorphous HfO₂": {"valence": 0.22, "conduction": 5.77}}, "HISS": {"amorphous InGaZn₄O₇": {"valence": 0.0, "conduction": 3.4}, "amorphous HfO₂": {"valence": 0.25, "conduction": 6.61}}, "TASK": {"amorphous InGaZn₄O₇": {"valence": 0.0, "conduction": 2.25}, "amorphous HfO₂": {"valence": 0.04, "conduction": 5.36}}, "r²SCAN": {"amorphous InGaZn₄O₇": {"valence": 0.0, "conduction": 1.32}, "amorphous HfO₂": {"valence": 0.09, "conduction": 4.53}}}, "lowest held charges as the Fermi level rises through the gap of amorphous InGaZn₄O₇": {"HSE06": ["+3"], "HISS": ["+3"], "TASK": ["+3"], "r²SCAN": ["+3"]}, "charge_transition_levels": [{"charges": "+3/+2", "eV": {"HSE06": 4.66, "HISS": 5.47, "TASK": 3.76, "r²SCAN": 3.62}, "against amorphous InGaZn₄O₇": {"over the conduction edge": ["HSE06", "HISS", "TASK", "r²SCAN"]}, "in_HSE06": {"both_charges_can_be_the_lowest": false, "mass_weighted_distortion_angstrom_root_u": 25.5, "note": "The two charges differ in their bonds, so the distortion and any relaxation energy include that rebonding, which may have a barrier.", "from the edges of amorphous InGaZn₄O₇, eV": {"over_valence": 4.66, "under_conduction": -2.19}, "from the edges of amorphous HfO₂, eV": {"over_valence": 4.45, "under_conduction": 1.11}, "at the fixed atoms of charge +2": {"vertical_level_eV": 1.67, "relaxation_energy_eV": 2.99}, "eV in a cell of twice the area": 4.45}}, {"charges": "+3/+1", "eV": {"HSE06": 3.64, "HISS": 4.34, "TASK": 2.87, "r²SCAN": 2.69}, "against amorphous InGaZn₄O₇": {"over the conduction edge": ["HSE06", "HISS", "TASK", "r²SCAN"]}, "in_HSE06": {"both_charges_can_be_the_lowest": true, "mass_weighted_distortion_angstrom_root_u": 27.6, "note": "The two charges differ in their bonds, so the distortion and any relaxation energy include that rebonding, which may have a barrier.", "from the edges of amorphous InGaZn₄O₇, eV": {"over_valence": 3.64, "under_conduction": -1.16}, "from the edges of amorphous HfO₂, eV": {"over_valence": 3.42, "under_conduction": 2.14}, "eV in a cell of twice the area": 3.58}}, {"charges": "+2/+1", "eV": {"HSE06": 2.61, "HISS": 3.21, "TASK": 1.98, "r²SCAN": 1.77}, "against amorphous InGaZn₄O₇": {"over the conduction edge": ["HSE06", "r²SCAN"], "in the gap": ["HISS", "TASK"]}, "in_HSE06": {"both_charges_can_be_the_lowest": false, "mass_weighted_distortion_angstrom_root_u": 5.3, "note": "The two charges differ in their bonds, so the distortion and any relaxation energy include that rebonding, which may have a barrier.", "from the edges of amorphous InGaZn₄O₇, eV": {"over_valence": 2.61, "under_conduction": -0.13}, "from the edges of amorphous HfO₂, eV": {"over_valence": 2.39, "under_conduction": 3.16}, "at the fixed atoms of charge +1": {"vertical_level_eV": 1.34, "relaxation_energy_eV": 1.27}, "eV in a cell of twice the area": 2.71}}], "U = E(q+1) + E(q−1) − 2E(q), in eV, by q": {"+2": {"HSE06": -2.05, "HISS": -2.26, "TASK": -1.78, "r²SCAN": -1.85}}, "charge_states": [{"charge": "+3", "formation_energy_eV": {"HSE06": -8.43, "HISS": -10.45, "r²SCAN": -6.06}, "in_HSE06": {"net_spin_moment_mu_B": 0, "atoms": [{"atom": "In264", "bonds_angstrom": {"O80": 2.028, "O71": 2.056, "O195": 2.155, "O251": 2.169, "O139": 2.182}, "iao_charge": 1.12}, {"atom": "Ga9", "bonds_angstrom": {"O92": 1.835, "O91": 1.847, "O83": 1.861, "O122": 1.864}, "bond_angles_degrees": [98.5, 100.3, 102.9, 110.7, 114.1, 125.2], "iao_charge": 0.97, "iao_charge_in_the_clean_stack": 0.96}, {"atom": "O241", "bonds_angstrom": {"Zn32": 2.012, "Hf169": 2.059, "Hf167": 2.115}, "bond_angles_degrees": [101.0, 116.5, 135.1], "iao_charge": -0.91, "iao_charge_in_the_clean_stack": -0.92}, {"atom": "Zn29", "bonds_angstrom": {"O191": 1.856, "O68": 1.943, "O116": 2.036, "O122": 2.065}, "bond_angles_degrees": [86.5, 100.1, 103.1, 112.3, 120.2, 136.0], "iao_charge": 1.48, "iao_charge_in_the_clean_stack": 1.49}, {"atom": "O243", "bonds_angstrom": {"Hf175": 2.065, "Hf150": 2.116, "Hf174": 2.161}, "bond_angles_degrees": [99.0, 110.2, 136.6], "iao_charge": -0.83, "iao_charge_in_the_clean_stack": -0.95}, {"atom": "Zn36", "bonds_angstrom": {"O220": 1.977, "O97": 1.984, "O68": 1.988, "O190": 2.171}, "bond_angles_degrees": [79.8, 86.0, 100.7, 109.0, 133.5, 157.9], "iao_charge": 1.49, "iao_charge_in_the_clean_stack": 1.49}, {"atom": "Zn37", "bonds_angstrom": {"O137": 1.996, "O117": 2.006, "O127": 2.062, "O210": 2.064}, "bond_angles_degrees": [75.7, 93.2, 99.1, 99.2, 105.6, 167.5], "iao_charge": 1.5, "iao_charge_in_the_clean_stack": 1.5}, {"atom": "O220", "bonds_angstrom": {"Zn35": 1.915, "Zn36": 1.977, "Hf175": 2.044}, "bond_angles_degrees": [104.5, 105.0, 121.8], "iao_charge": -1.14, "iao_charge_in_the_clean_stack": -1.23}], "new_bonds_angstrom": {"Zn29–O122": 2.06, "O71–In264": 2.06, "O80–Hf167": 2.13, "O80–In264": 2.03, "O131–Hf175": 2.63, "O133–Hf144": 2.59, "O139–In264": 2.18, "Hf150–O243": 2.12, "Hf171–O202": 2.46, "Hf181–O237": 2.56, "O195–In264": 2.15, "O251–In264": 2.17}, "broken_bonds_angstrom": {"Ga9–O241": 2.67, "Zn29–O243": 2.81, "Zn36–O243": 2.52, "Zn37–O220": 2.43, "O71–Hf172": 3.02, "O80–Hf159": 3.71, "O80–Hf176": 3.44, "O119–Hf171": 3.19, "Hf147–O229": 2.94, "Hf150–O196": 3.35, "Hf150–O234": 3.1, "Hf164–O233": 2.9, "Hf181–O251": 3.17}, "largest_move_of_a_host_atom_angstrom": {"within 5 Å": 1.45, "beyond": 0.55}, "included_correction_for_periodic_images_eV": 0.22, "near_atoms_angstrom": {"In264": [-0.23, -0.53, 0.17], "O80": [1.59, 0.31, -0.13], "O71": [-1.95, 0.44, -0.4], "O251": [-0.69, 0.57, 1.98], "O195": [0.78, -2.38, -0.26], "O192": [-0.15, 2.35, -0.93], "O139": [-1.57, -2.01, 1.06], "O236": [-0.78, -1.35, -2.38], "Hf161": [-1.78, 2.38, 0.34], "Hf150": [2.69, -1.3, -0.72], "Hf167": [1.9, 1.83, -1.59], "O196": [1.22, -1.79, 2.25], "Hf145": [-2.64, -0.45, -2.1], "Hf172": [-2.5, -0.62, 2.36], "Hf159": [0.7, -0.2, 3.43], "O191": [2.94, 0.09, -2.18], "O199": [2.18, 2.98, 0.21], "Hf175": [0.21, -3.17, -2.17], "O243": [2.18, -2.57, -2.33], "O117": [1.48, 3.89, -2.1], "Zn29": [2.87, -0.39, -3.97], "O241": [3.77, 2.62, -2.18], "O210": [0.27, -5.0, -1.55], "O68": [1.54, -1.13, -5.17], "O127": [-1.55, 4.27, -3.17], "O220": [0.28, -3.71, -4.14], "Hf169": [-5.27, 2.23, -1.71], "Hf174": [4.1, -3.53, -2.62], "Zn36": [2.01, -3.02, -4.8], "Zn37": [0.37, 5.0, -3.35], "O122": [2.91, 1.25, -5.22], "Zn32": [3.29, 4.54, -2.51], "O116": [4.32, -1.82, -4.12], "Zn35": [-1.0, -3.07, -5.41], "O137": [0.88, 4.13, -5.07], "O91": [-5.34, 1.35, -3.76], "O190": [2.9, -4.71, -3.76], "Ga9": [4.4, 2.27, -4.75], "O92": [3.94, 4.03, -4.5], "O97": [3.3, -3.65, -6.18], "O83": [5.31, 2.3, -6.38]}}, "change of HSE06's formation energy in a cell of twice the area, eV": 0.23, "higher_forms_without_the_electronic_search": {"r²SCAN": [{"eV_higher": 0.38, "net_spin_moment_mu_B": 0, "new_bonds_angstrom": {"Zn46–O245": 2.25, "O71–In264": 2.12, "O80–Hf167": 2.22, "O80–In264": 2.17, "O133–Hf144": 2.58, "Hf150–O243": 2.25, "Hf158–O210": 2.34, "Hf171–O202": 2.36, "O192–In264": 2.25, "O195–In264": 2.08, "O251–In264": 2.1}, "broken_bonds_angstrom": {"Ga9–O241": 2.69, "Zn29–O243": 2.79, "Zn36–O243": 2.54, "Zn37–O210": 3.2, "O80–Hf159": 3.68, "O119–Hf171": 3.21, "Hf147–O229": 2.85, "Hf150–O196": 3.44, "Hf161–O251": 2.87, "Hf181–O251": 2.94, "Hf182–O192": 2.98}}]}}, {"charge": "+2", "formation_energy_eV": {"HSE06": -3.77, "HISS": -4.98, "r²SCAN": -2.44}, "in_HSE06": {"net_spin_moment_mu_B": 1, "atoms": [{"atom": "In264", "bonds_angstrom": {"O71": 2.139, "O139": 2.18, "O251": 2.281, "O80": 2.384}, "bond_angles_degrees": [74.9, 78.5, 80.6, 81.0, 112.2, 151.2], "iao_charge": 0.71}, {"atom": "O139", "bonds_angstrom": {"Hf172": 2.042, "Hf158": 2.111, "In264": 2.18}, "bond_angles_degrees": [99.4, 113.4, 130.6], "iao_charge": -0.82, "iao_charge_in_the_clean_stack": -0.82}, {"atom": "Hf168", "bonds_angstrom": {"O77": 2.004, "O250": 2.029, "O254": 2.046, "O238": 2.055, "O131": 2.175, "O218": 2.416}, "iao_charge": 1.54, "iao_charge_in_the_clean_stack": 1.53}, {"atom": "Hf150", "bonds_angstrom": {"O191": 2.035, "O239": 2.066, "O80": 2.082, "O195": 2.109, "O245": 2.141, "O234": 2.388}, "iao_charge": 1.51, "iao_charge_in_the_clean_stack": 1.57}, {"atom": "O196", "bonds_angstrom": {"Hf159": 2.067, "Hf163": 2.073, "Hf158": 2.105}, "bond_angles_degrees": [108.1, 123.5, 127.0], "iao_charge": -0.76, "iao_charge_in_the_clean_stack": -0.8}, {"atom": "Hf161", "bonds_angstrom": {"O256": 2.012, "O219": 2.019, "O71": 2.064, "O192": 2.065, "O136": 2.106, "O233": 2.221}, "iao_charge": 1.49, "iao_charge_in_the_clean_stack": 1.5}, {"atom": "O251", "bonds_angstrom": {"Hf159": 2.155, "In264": 2.281, "Hf172": 2.383, "Hf181": 2.492}, "bond_angles_degrees": [87.3, 90.2, 92.8, 98.7, 133.5, 137.9], "iao_charge": -0.86, "iao_charge_in_the_clean_stack": -0.84}], "new_bonds_angstrom": {"O71–In264": 2.14, "O80–In264": 2.38, "O139–In264": 2.18, "O251–In264": 2.28}, "broken_bonds_angstrom": {"O139–Hf168": 3.25, "Hf150–O196": 3.12, "Hf161–O251": 2.87}, "largest_move_of_a_host_atom_angstrom": {"within 5 Å": 0.76, "beyond": 0.28}, "hirshfeld_spins": {"In264": 0.39, "O80": 0.13, "Hf167": 0.08}, "hyperfine_couplings_MHz": [{"atom": "In264", "isotope": "In-115", "isotropic": 8180.9, "principal_values": [8092.0, 8104.6, 8346.0]}, {"atom": "O80", "isotope": "O-17", "isotropic": -69.3, "principal_values": [-114.8, -46.8, -46.4]}, {"atom": "O195", "isotope": "O-17", "isotropic": -34.5, "principal_values": [-53.2, -25.3, -25.0]}, {"atom": "O71", "isotope": "O-17", "isotropic": -31.4, "principal_values": [-49.4, -22.5, -22.3]}], "localised_orbitals": [{"eV": 2.08, "spin": "up", "filling": 1.0, "share_on_the_near_atoms": 0.89, "largest_shares": {"In264": 0.36, "O80": 0.12, "O191": 0.08, "O192": 0.07}}, {"eV": 3.68, "spin": "down", "filling": 0.0, "share_on_the_near_atoms": 0.76, "largest_shares": {"In264": 0.31, "O80": 0.11, "O191": 0.05, "O195": 0.05}}], "included_correction_for_periodic_images_eV": 0.14, "near_atoms_angstrom": {"In264": [0.01, -0.03, 0.13], "O71": [-2.02, 0.51, -0.28], "O139": [-1.07, -1.66, 1.09], "O251": [-0.49, 0.98, 2.11], "O80": [2.12, 0.39, 1.17], "O195": [1.18, -2.26, -0.28], "O192": [-0.33, 2.5, -0.99], "O236": [-0.83, -1.37, -2.43], "Hf150": [2.84, -0.96, -0.24], "O191": [2.47, 0.18, -1.89], "Hf167": [1.69, 2.09, -1.72], "Hf161": [-2.0, 2.52, 0.22], "Hf172": [-2.29, -0.57, 2.31], "Hf145": [-2.64, -0.48, -1.96], "Hf159": [1.01, -0.13, 3.18], "O196": [1.47, -1.98, 2.37], "O199": [1.96, 3.0, 0.13], "Hf158": [0.13, -3.34, 1.49], "O238": [-3.47, -1.93, -0.75], "O233": [-0.65, 3.7, 1.53], "Hf181": [0.27, 3.08, 3.21], "O234": [4.46, 0.79, -0.12], "O239": [4.1, -1.48, 1.31], "O256": [-3.5, 2.74, -1.1], "O219": [-3.21, 3.03, 1.75], "O77": [-1.72, -4.34, 1.2], "O136": [-1.83, 4.52, -0.41], "Hf168": [-3.28, -3.81, 0.05], "O245": [4.5, -1.91, -1.21], "Hf163": [3.4, -2.48, 2.95], "O131": [-2.67, -4.22, -1.99], "O250": [-4.57, -2.79, 1.24], "O254": [-4.51, -5.24, -0.73], "O218": [-4.24, -5.3, 1.7]}}, "change of HSE06's formation energy in a cell of twice the area, eV": 0.02}, {"charge": "+1", "formation_energy_eV": {"HSE06": -1.16, "HISS": -1.77, "r²SCAN": -0.67}, "in_HSE06": {"net_spin_moment_mu_B": 0, "atoms": [{"atom": "In264", "bonds_angstrom": {"O71": 2.134, "O139": 2.249, "O251": 2.424, "Hf150": 2.887, "Hf167": 3.121}, "iao_charge": 0.42}, {"atom": "O139", "bonds_angstrom": {"Hf172": 2.033, "Hf158": 2.111, "In264": 2.249}, "bond_angles_degrees": [99.0, 113.1, 130.8], "iao_charge": -0.81, "iao_charge_in_the_clean_stack": -0.82}, {"atom": "Hf168", "bonds_angstrom": {"O77": 2.007, "O250": 2.028, "O254": 2.045, "O238": 2.055, "O131": 2.179, "O218": 2.401}, "iao_charge": 1.53, "iao_charge_in_the_clean_stack": 1.53}, {"atom": "Hf150", "bonds_angstrom": {"O191": 2.053, "O239": 2.07, "O80": 2.124, "O195": 2.151, "O245": 2.246, "O234": 2.45, "In264": 2.887}, "iao_charge": 1.47, "iao_charge_in_the_clean_stack": 1.57}, {"atom": "O196", "bonds_angstrom": {"Hf163": 2.086, "Hf159": 2.09, "Hf158": 2.122}, "bond_angles_degrees": [106.4, 122.4, 127.8], "iao_charge": -0.78, "iao_charge_in_the_clean_stack": -0.8}, {"atom": "Hf161", "bonds_angstrom": {"O256": 2.007, "O219": 2.018, "O192": 2.054, "O71": 2.063, "O136": 2.111, "O233": 2.228}, "iao_charge": 1.48, "iao_charge_in_the_clean_stack": 1.5}, {"atom": "O251", "bonds_angstrom": {"Hf159": 2.117, "Hf181": 2.416, "Hf172": 2.423, "In264": 2.424}, "bond_angles_degrees": [84.5, 92.1, 93.6, 100.0, 134.0, 139.0], "iao_charge": -0.86, "iao_charge_in_the_clean_stack": -0.84}], "new_bonds_angstrom": {"O71–In264": 2.13, "O139–In264": 2.25, "Hf150–In264": 2.89, "Hf167–In264": 3.12, "O251–In264": 2.42}, "broken_bonds_angstrom": {"O139–Hf168": 3.23, "Hf150–O196": 2.87, "Hf161–O251": 2.93}, "largest_move_of_a_host_atom_angstrom": {"within 5 Å": 0.73, "beyond": 0.31}, "localised_orbitals": [{"eV": 1.73, "spin": "both", "filling": 1.0, "share_on_the_near_atoms": 0.89, "largest_shares": {"In264": 0.36, "O80": 0.1, "O191": 0.08, "O195": 0.07}}], "included_correction_for_periodic_images_eV": 0.04, "near_atoms_angstrom": {"In264": [0.0, 0.0, 0.0], "O71": [-2.05, 0.51, -0.27], "O139": [-1.08, -1.68, 1.04], "O251": [-0.44, 1.02, 2.16], "O195": [1.26, -2.43, -0.32], "O192": [-0.38, 2.55, -1.02], "O80": [2.38, 0.5, 1.45], "Hf150": [2.74, -0.89, -0.12], "O236": [-0.85, -1.41, -2.42], "Hf167": [1.67, 2.02, -1.69], "O191": [2.58, 0.17, -1.87], "Hf161": [-2.03, 2.52, 0.21], "Hf172": [-2.26, -0.57, 2.28], "Hf159": [1.08, -0.08, 3.13], "O196": [1.52, -1.93, 2.26], "Hf145": [-2.66, -0.49, -1.96], "O199": [1.96, 2.95, 0.14], "Hf158": [0.16, -3.34, 1.44], "O233": [-0.66, 3.7, 1.51], "O238": [-3.5, -1.95, -0.78], "Hf181": [0.25, 3.08, 3.21], "O239": [4.12, -1.5, 1.31], "O234": [4.5, 0.82, -0.1], "O256": [-3.52, 2.73, -1.12], "O219": [-3.22, 3.03, 1.76], "O77": [-1.71, -4.33, 1.19], "O136": [-1.89, 4.54, -0.38], "O245": [4.44, -1.89, -1.2], "Hf168": [-3.27, -3.82, 0.04], "Hf163": [3.41, -2.47, 2.95], "O131": [-2.68, -4.22, -2.01], "O250": [-4.56, -2.79, 1.23], "O254": [-4.54, -5.21, -0.75], "O218": [-4.23, -5.3, 1.68]}}, "change of HSE06's formation energy in a cell of twice the area, eV": 0.12, "higher_forms_without_the_electronic_search": {"r²SCAN": [{"eV_higher": 2.05, "net_spin_moment_mu_B": 0, "new_bonds_angstrom": {"Zn24–O78": 1.97, "Zn24–O230": 2.1, "Zn24–In264": 2.7, "Zn29–O122": 2.02, "Zn29–In264": 2.43, "Zn64–O97": 2.12, "O82–Hf152": 2.53, "O94–Hf153": 2.7, "O131–Hf175": 2.45, "Hf158–O210": 2.26, "Hf171–O202": 2.46, "O191–In264": 2.05, "O236–In264": 2.23, "O243–In264": 2.26}, "broken_bonds_angstrom": {"Ga9–O241": 2.78, "Zn24–O68": 3.61, "Zn29–O191": 3.69, "Zn29–O243": 2.99, "Zn36–O97": 2.4, "Zn37–O210": 3.31, "O119–Hf171": 3.24}}]}}], "charges_tried_and_not_held": {"r²SCAN": {"0": "an electron lay in the stack's own empty states, wholly or in part"}}, "agreement_of_the_functionals": {"formation_energies_of_one_sign": "3 of 3"}, "run_times": ["r²SCAN relaxation in our DFT code, 13 runs (263 to 264 atoms): 108 to 1,014 s each on 16 vCPUs (AMD EPYC, AMD EPYC 9755, Intel Xeon, Intel Xeon 6975P-C).", "search of the defect's forms with the learned potential PET-MAD, 2 runs (264 atoms): 619 to 726 s each on 16 vCPUs (AMD EPYC).", "r²SCAN single point with a search for lower states in our DFT code, 4 runs (263 to 264 atoms): 173 to 1,069 s each on 32 vCPUs (AMD EPYC, Intel Xeon).", "r²SCAN rough single points on the proposed forms in our DFT code, 3 runs (264 atoms): 105 to 613 s each on 16 vCPUs (Intel Xeon).", "relaxations with a learned potential, and not DFT, 6 runs (264 atoms): 8 to 10 s each on one shared H100.", "r²SCAN relaxation in our DFT code, 4 runs (263 to 264 atoms): 19 to 44 s each on one H100.", "HSE06 relaxation in our DFT code, 2 runs (263 to 526 atoms): 42 to 44 s each on one H200.", "HSE06 single point with a search for lower states in our DFT code (263 atoms): 1,211 s on 32 vCPUs (AMD EPYC).", "HSE06 relaxation in our DFT code, 6 runs (264 to 527 atoms): 26 to 183 s each on one H100.", "HSE06 single point with a search for lower states in our DFT code, 5 runs (264 atoms): 59 to 122 s each on one H100.", "HISS single point with a search for lower states in our DFT code, 3 runs (264 atoms): 74 to 105 s each on one H100.", "HISS single point with a search for lower states in our DFT code (263 atoms): 1,617 s on 32 vCPUs (AMD EPYC).", "TASK single point with a search for lower states in our DFT code, 3 runs (264 atoms): 19 to 31 s each on one H100.", "TASK single point with a search for lower states in our DFT code (263 atoms): 174 s on 32 vCPUs (AMD EPYC)."]}